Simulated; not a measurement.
{"formula": "Na6SbF12", "space_group": "R-3", "property": "band gap", "method": {"name": "HSE06, without phonons or spin–orbit coupling", "program": "dft", "known_error": "In our tests HSE06 and r²SCAN disagreed on which magnets are half-metals, as on Co₂MnSi and Co₂FeSi, and we have no test of one spin's gap against measurement."}, "notes": ["HSE06 exaggerates a metal's splitting of the spins, and can make a half-metal of one that really has no such gap, or no moments.", "The calculation keeps the crystal's symmetry, so it could miss a gap that needs orbitals or charges to order, or atoms to pair.", "The remaining notes are on the crystal's structure and ground state.", "r²SCAN can give a metal moments that are too large, or that the real one lacks, and can choose the wrong order."], "caution": "The crystal's structure or ground state is in some doubt; see the notes after the results.", "values": {"band_gap_eV": 0.0, "gap_of_one_spin_eV": 6.15, "sizes_of_the_largest_moments_within_atomic_spheres_μB": {"F": 0.17}}, "structure": {"cell": {"a": 10.016, "c": 9.413}, "sites": [["Na", "18f", 0.0195, 0.2336, 0.6317], ["Sb", "3a", 0, 0, 0], ["F", "18f", 0.0162, 0.2228, 0.393], ["F", "18f", 0.0196, 0.1647, 0.8855]], "relaxed_in": "r²SCAN", "starting_structure": "a calculated one from the Alexandria database"}, "ground_state": {"method": "r²SCAN", "program": "dft", "energy_above_hull_meV_per_atom": 70, "band_gap_eV": 0.0, "band_gap_with_spin_orbit_eV": 0.0, "magnetic_order": "ferromagnetic", "kind_of_order_is_decided_in_this_method": false}, "notes_on_the_results": {"notes": ["It is a half-metal in HSE06: the majority spin has a gap of 6.15 eV, with the Fermi level about 1.0 eV above the gap's lower edge.", "In r²SCAN it is a half-metal too.", "The remaining notes are on the crystal's structure and ground state.", "The ground state's Fermi level lies less than 0.1 eV below a gap of about 4.3 eV, with 1 hole between them for every 19 atoms. The crystal's carriers and moments are those of holes in its anions' p bands. A functional without exact exchange spreads such holes too far, and so can a hybrid on the same symmetric structure. A real crystal would probably trap them, on single anions or in bonds between two, and not be a magnetic metal."]}, "run_times": {"this_property": ["HSE06 single point with band energies (19 atoms, 4×4×4 k-mesh, bands at 4 k-points, spin-polarised): 2.1 min on 16 vCPUs (Intel Xeon)."]}}